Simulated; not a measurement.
{"film": "Pt", "face": "Pt(111)", "precursor": "Pt(CH3)2(CO)2", "co_reactants": ["O2", "NH3"], "about": "A calculated cycle of thermal atomic layer deposition (ALD), in growth on one face of the film itself, so it says nothing of nucleation on another material. Its values are calculated, and use a measurement only where they say so. The precursor and the process may never have been tried, and volatility wasn't calculated. * marks an adsorbed species, (g) a gas and (s) a solid. Formulas show which atoms are joined, and no multiple bonds.", "caveat": "In rev-vdW-DF2's tests of this slab with Cl, CO and an adatom, a finer k-mesh than the energies' moved an energy of adsorption by up to 0.02 eV (1.5%), a wider cell (where the site was the same) by 0.03 eV (1.7%), and more held layers by 0.04 eV (2.7%), where the percentages are of those energies' mean size.", "series": ["Thermal ALD on Pt(111) with O2 and then NH3, in which the metal's precursor changes", "Thermal ALD on Pt(111) from Pt(CH3)2(CO)2, in which the co-reactant changes", "Thermal ALD from Pt(CH3)2(CO)2 and O2 and then NH3, in which the film or its face changes"], "conditions": "Pt(CH3)2(CO)2 at 10 Pa for 2 s, then O2 at 100 Pa for 10 s, then NH3 at 100 Pa for 10 s, each followed by 5 s in vacuum.", "method": {"slab": "The slab was cut from the crystal at rev-vdW-DF2's lattice (a = 3.954 Å), and is 6.8 Å thick, with its lowest 50% of atoms held.", "dft": "Plane-wave PAW DFT in our DFT code. Each adsorbed fragment and each step was calculated alone on a slab about 11 to 14 Å wide. Learned potentials proposed poses and paths, and rev-vdW-DF2 gave the structures and the adsorbates' harmonic vibrations. r²SCAN+rVV10, optB88-vdW and RPBE are single points on those. optB88-vdW is close kin to rev-vdW-DF2, so their agreement shows little. RPBE has no dispersion, and can leave a molecule unbound on those structures, which acts as a false barrier to its landing, so its kinetics means little for bulky precursors.", "network": "The steps were listed by rule: the loss of each ligand, the scissions of small fragments, chosen transfers of H and of ligands, and the ways to volatile products. A step outside that list may be faster. A metal complex or silane that any of our cycles doses is taken only in the pose in which it lands, even where a step makes it on the face. Some have a form that is lower by 0.2 to about 2 eV, so such a step can be far too slow. No step here joins C* to C2*, which can matter. ", "rates": "Harmonic transition-state theory, on the adsorbates' own modes less a saddle's lowest, with those under 50 cm⁻¹ raised to that, and ideal gases with their full entropy. There's no tunnelling, and equivalent paths count once. Diffusion and a molecule's landing in its adsorbed state are assumed to have no barrier. An atom joins or leaves a solid, with no barrier, as a bare adatom. On a flat face a lone one usually lies well above the solid, so the last ligand may leave more easily at a real step or island. A metal atom can also do so with one of the face's O, as at a kink, and in a further run with one halogen. Either can give etching, which may or may not be real. Where DFT's layers of a compound film's own elements, or of Al or Zn, gather into islands, atoms also pass straight between those and the solids, which can speed etching as well as growth, though a step's values are a lone adatom's. Other atoms first have to leave theirs.", "simulation": "Our own mean-field rate equations, with 15 sites a nm² and nothing fitted to measurements, ran from the clean face for up to 100 cycles. Residues can go on building up for thousands, so even a growth that isn't marked as still changing may later fall, or stop. By-products never return, one with a metal, Si or B but no C or H leaves no faster than its vapour pressure in that functional allows (where it isn't also a reactant, and the calculated solids and 100 Pa of O2 can make it up; RPBE's is often many powers of ten above the others', and can give false etching), and the face keeps its structure. In a cycle, residues stay on top and block the face, and a solid that their chemical potentials favour is only noted. The precursor was also run by itself, on the steps that all its cycles on this face share, and once more with its metal's carbides, nitrides, oxides and phosphides free to grow and one atomic layer of the film within reach. Any carbon of its own can also become graphite, with no barrier, in a third such run, and in no other. In those three its own O, and its N except on a nitride, are crowded as its other fragments are. No other solid has a surface of its own, so the model can miss the growth of an oxide that ends a real window. The cycles ended sooner only where they repeated exactly, or were very slow to integrate. Any others are marked as still changing if their deposit varied by over 5% plus 0.005 atoms a nm² in the last 30, unless they swing. A swing's mean can depend on the time steps. Bare foreign adatoms that are under 1e-20 a site name no solid, unless the face also holds islands of them, or bare carbon chains.", "crowding": "A fragment's binding weakens as in DFT's layers of it, or of one with the same two or more atoms other than H, and steeply beyond the densest, which a small cell can make too sharp for a large ligand. Any other, and NH3, is raised by the layer's spreading pressure times its van der Waals footprint, and if it's volatile by at most its binding. Any attraction in DFT's layers is left out, unless single atoms gather into islands. A gas with a calculated vapour pressure counts as volatile above 1e-4 Pa, a sharp switch that can itself start or stop the growth. Only this cycle's own layers lend their curves, so another cycle on this face may crowd the same fragment differently. A molecule that may lie on top of the layer takes almost no room, so one that evaporates slowly can pile up past a layer. A metal complex's saddle is raised as its reactants are, and any other by the mean of its two sides. There are no hydrogen bonds between unlike species, so NH3 and H2O are hindered too much. In 5678 of our rev-vdW-DF2 calculations of a fragment or a saddle in a layer of another, made after this rule was chosen, the mean rise was 0.52 eV, and 0.80 eV by this rule, whose mean error was 0.50 eV (77% of the rises' mean size). 40% of those layers were of O, CO, Cl or F, and 75% on pure metals. A full layer can jam, since a step's products need their whole size in it, which can give a false lack of growth. Growth can be very sensitive to those sizes: making one residue 7% smaller cut one cycle's a hundredfold, and giving fragments that differ only in H their own sizes, in place of one, moved some onsets by over 200 K, in several functionals alike. The model also assumes that H crowds only H, that bare metal atoms crowd only each other, that a co-reactant's own O, N, halogen, Si, B, Al or Zn species crowd only each other (but for O beside a halide or oxide precursor), and that all the rest crowd each other. In DFT's layers those groups do crowd each other. The assumption stands in for a real layer's defects and for reactions on top of it, so the groups' amounts can add up to more than a real face holds. One further run has a single group."}, "checks_against_measurements": ["This model missed our pass mark against published processes (70% of each outcome right, and temperatures within 50 K, better than guessing their median and 75% in order). So did an earlier version, whose cases guided its changes. It ran at its own doses, on flat faces, and is fitted to no case, but wasn't built blind to any. Growth counted, self-limited or not, at any temperature that the paper tried, unless one foreign solid stayed favoured. The figures are rev-vdW-DF2's. Its new cases are too few for a pass. Of 6 processes that grew the metal, it grew it in 3, but all of those are just old cases with one more dose. In 6 that grew an oxide or a nitride, it grew no metal, but nothing else either. For 7 precursors, its temperatures of decomposition were a mean 219 K from the published ones (42% of the absolute temperature; +162 K with its sign), or 120 K (23%; +40 K) if their carbon can become graphite, against 85 K for guessing their median. Many of the published ones are only upper bounds, and one is disputed. On the old cases, which are no test of the changes, it grew the metal in 19 of the 24 that did (RPBE in 4, and rev-vdW-DF2 in 2 if every adsorbate crowds every other), and wrongly in 3 of the 11 that didn't. It was off by 78 K (16%; +58 K) in 18 lowest reported temperatures of growth, against 47 K for guessing, and by 267 K (50%; +255 K) in 8 of decomposition, or 126 K (24%; +37 K) with graphite, against 86 K. Temperatures outside 50 to 650 °C count as those ends, and without graphite 9 of the 15 precursors didn't decompose below 650 °C. Most of the processes that grew the metal burn the ligands of Ru, Rh or Ir, and none confirms the model's growth from a chloride, or of a silicide or an aluminide.", "The model also missed our pass mark on published processes for Co, Cu, Ni, Pt, W and four nitrides, with no silicide or aluminide among them. They were listed beforehand, but the model was then changed after runs on closely related cycles, and a few weren't calculated. In rev-vdW-DF2 it grew the metal in 13 of 15 that did (7 if every adsorbate crowds every other, and 4 in RPBE), though two of those were only a Cu precursor's own decomposition. The count stayed at 13 until more of nitrogen's steps were added, which made it 14, but that came after these results had been seen, so the gain is no test. It grew the metal in just 2 of 12 more that had been set aside as poorer tests. It grew a conducting nitride in 2 of 10 that did, and only from 450 °C. Of 28 that gave an oxide, another nitride or nothing, it wrongly grew the conductor in 11 (4 with that crowding), and nothing in 14. With O₂ or O₃ as the only co-reactant, all 12 processes of Co, Cu, Ni and W really gave oxides, but it gave the metal in 7. It was off by a mean 122 K (23% of the absolute temperature; +89 K with its sign) in 11 lowest reported temperatures of growth, most of all on the nitrides, against 79 K for guessing their median. In 11 temperatures of decomposition, many only bounds and none on Cu or Ni, it was off by 264 K (51%; +264 K), or 135 K (26%; +84 K) with graphite, against 66 K. Those figures count as 650 °C the 2 that didn't grow below that, and the 7 that didn't decompose (1 with graphite).", "Against the tabulated enthalpies of 26 whole reactions of 12 precursors (halides, carbonyls and RuO₄), for each molecule of precursor, the mean absolute error was 1.57 eV (47% of the mean size) in rev-vdW-DF2, 1.59 (47%) in r²SCAN+rVV10, 1.94 (57%) in optB88-vdW and 1.76 (52%) in RPBE. Every one was too far uphill in every method, so the methods' spread doesn't show this error. VASP repeated three of them in all but RPBE, and was a further 0.05 to 0.36 eV uphill (2% to 13% of the error). In rev-vdW-DF2, 93 differences between them of over 0.3 eV (5.1 on average) were 15% off, and 95% had the right sign. So rev-vdW-DF2 missed our pass mark (0.5 eV and 15%). For 3 that burn two precursors' ligands, the mean absolute error was 5.53 eV (8.9% of the mean size) in rev-vdW-DF2, 4.46 (7.1%) in r²SCAN+rVV10, 5.67 (9.1%) in optB88-vdW and 4.88 (7.8%) in RPBE. So rev-vdW-DF2 missed our pass mark (the same).", "Against 15 barriers of small molecules on Ru, Rh, Ir and NiAl, derived from measurements (three are those of functionals that match molecular beams, one of them RPBE), the mean absolute error was 0.41 eV (46% of the mean size) in rev-vdW-DF2, 0.50 (55%) in r²SCAN+rVV10, 0.35 (39%) in optB88-vdW and 0.16 (18%) in RPBE. On average rev-vdW-DF2 put the 7 from the gas 0.56 eV (77%) too low, the 5 splittings on the surface 0.29 eV (31%) too low and the 3 recombinations 0.28 eV (22%) too high. In rev-vdW-DF2, 29 differences between them of over 0.2 eV (0.87 on average) were 58% off, and 86% had the right sign. So rev-vdW-DF2 missed our pass mark (0.2 eV and 25%, with differences under 50% off and 85% right in sign). RPBE met it. Trends between faces are barely tested. No measured case had a halogen, a precursor or a large ligand, or was on Mo or a silicide.", "Against 9 binding energies of H, O and small molecules on Ru, Rh and Ir, derived from measurements, the mean absolute error was 0.33 eV (29% of the mean size) in rev-vdW-DF2, 0.49 (43%) in r²SCAN+rVV10, 0.33 (29%) in optB88-vdW and 0.29 (25%) in RPBE. In rev-vdW-DF2, all of them were too strong. RPBE's error is mostly that of NH₃ and two alkanes, which it binds too weakly or not at all. In rev-vdW-DF2, 7 differences between them of over 0.2 eV (0.61 on average) were 25% off, and 100% had the right sign. So rev-vdW-DF2 missed our pass mark (0.2 eV and 25%, with differences under 50% off and 85% right in sign). Trends between faces are barely tested. No measured case had a halogen, a precursor or a large ligand, or was on Mo or a compound."], "this_network": {"fragments": 63, "steps": {"with a saddle": 119, "with no saddle on their lowest proposed path": 4, "with an estimated top": 3, "left out for want of a value": 1}, "layers": 16, "left_out": ["CH3OH* → CH3* + OH*"]}, "how_steps_are_given": "Each functional's list is the reaction energy and the barrier (electronic, in eV), and log10 of the rate constant per second at 200, 300 and 400 °C. All are for the bare face, and count from reactants that lie apart, so crowding changes them. A rate is the constant times each reactant's coverage, and a landing's is for one site at its dose's pressure. The bonds and the prefactor are rev-vdW-DF2's, and the prefactor goes with the electronic barrier at 300 °C. The lists of fastest steps rank only scissions, chosen transfers and desorption, and not additions or most other reverse steps, which may be faster.", "cycle": {"simulation": "rev-vdW-DF2's at 125 °C", "outcome": "self-limited growth, with solid C favoured", "its last cycle's balance for each Pt atom, to two figures, without traces but with side reactions, which an endless supply of gas can make huge": "Pt(CH3)2(CO)2(g) + 0.69 O2(g) → Pt(s) + 0.053 CH2CO(g) + 0.57 CO2(g) + 0.17 C2H2(g) + 1.9 CO(g) + 0.38 H2(g) + 1.1 CH4(g) + 0.27 H2O(g)", "route": "One closed route along that cycle's net flows, for one unit of Pt. Others run beside it, so its net reaction needn't be the balance. On balance this route takes up no NH3.", "net": {"reaction": "Pt(CH3)2(CO)2(g) + 1/4 O2(g) → Pt(s) + 5/2 CO(g) + 3/2 CH4(g)", "electronic energy, and free energy at 200, 300 and 400 °C with each gas at 1 bar, in eV": {"rev-vdW-DF2": [-0.62, -2.41, -2.75, -3.08], "r²SCAN+rVV10": [-0.57, -2.36, -2.7, -3.03], "optB88-vdW": [-0.68, -2.47, -2.81, -3.14], "RPBE": [-0.52, -2.31, -2.65, -2.98]}, "agreement": "The functionals agree on the sign at 300 °C, where they differ by up to 0.16 eV, or 6% of its mean size.", "by_other_methods": {"about": "Enthalpy at 298 K, partly from measurement. The gases and the solid's free atoms are in each method, in Gaussians, with rev-vdW-DF2's vibrations. The atoms condense by their elements' measured enthalpies of sublimation (CRC Handbook, 2000), and a compound forms from its elements in rev-vdW-DF2. It has no spin–orbit coupling, whose lowering of a heavy atom would put deposition further downhill. No rate or simulation uses it. Against the tabulated enthalpies of 12 reductions of gaseous halides and oxides by H₂, the mean absolute error was 0.46 eV (20% of the mean size) in ωB97M-V, 0.55 (23%) in ωB97M(2) and 0.35 (15%) in CCSD(T). So ωB97M-V missed our pass mark (0.5 eV and 15%). On the 26 reactions by which the slabs' methods were checked, the mean absolute error was 0.72 eV (21% of the mean size) in ωB97M-V, 0.85 (25%) in ωB97M(2) and 0.32 (9.4%) in CCSD(T). On the 3 that burn ligands, the mean absolute error was 1.68 eV (2.7% of the mean size) in ωB97M-V, 1.68 (2.7%) in ωB97M(2) and 0.32 (2.1%) in CCSD(T) (on the 1 that gave a value). No scored case had Rh or Ir.", "enthalpy_at_25_°C_eV": {"CCSD(T)": -1.62, "ωB97M-V": -1.95, "ωB97M(2)": -1.46}}}, "doses": [{"dose": "Pt(CH3)2(CO)2", "sum": "Pt(CH3)2(CO)2(g) + 1/2 CO* + 1/2 H* → Pt(s) + 5/2 CO(g) + 3/2 CH4(g) + 1/4 CH2C*", "steps": [{"step": "Pt(CH3)2(CO)2(g) → Pt(CH3)2(CO)2*", "rev-vdW-DF2": [-2.74, 0.0, 3.7, 3.6, 3.6], "r²SCAN+rVV10": [-3.23, 0.0, 3.7, 3.6, 3.6], "optB88-vdW": [-2.74, 0.0, 3.7, 3.6, 3.6], "RPBE": [-1.11, 0.0, 3.7, 3.6, 3.6]}, {"step": "Pt(CH3)2(CO)2* → Pt(CH3)2(CO)* + CO*", "rev-vdW-DF2": [-0.3, 0.1, 12.1, 12.3, 12.5], "r²SCAN+rVV10": [-0.38, 0.07, 12.5, 12.7, 12.7], "optB88-vdW": [-0.23, 0.11, 12.0, 12.2, 12.4], "RPBE": [-0.32, 0.09, 12.3, 12.5, 12.6], "bonds_at_the_saddle": "Pt–C 2.56 Å", "log10_prefactor": 13.2}, {"step": "Pt(CH3)2(CO)* → Pt(CH3)2* + CO*", "rev-vdW-DF2": [-0.24, 0.25, 9.9, 10.4, 10.7], "r²SCAN+rVV10": [-0.27, 0.19, 10.6, 11.0, 11.2], "optB88-vdW": [-0.21, 0.23, 10.1, 10.5, 10.9], "RPBE": [-0.26, 0.27, 9.7, 10.2, 10.6], "bonds_at_the_saddle": "Pt–C 2.80 Å", "log10_prefactor": 12.6}, {"step": "Pt(CH3)2* → Pt(CH3)* + CH3*", "note": "Its lowest proposed path had no saddle. Any further barrier is the height of a pose on that path over the lowest one.", "rev-vdW-DF2": [-0.04, 0.41, 8.5, 9.1, 9.6], "r²SCAN+rVV10": [-0.14, 0.34, 9.2, 9.8, 10.2], "optB88-vdW": [-0.01, 0.45, 8.0, 8.8, 9.3], "RPBE": [0.06, 0.61, 6.4, 7.4, 8.2], "log10_prefactor": 12.8}, {"step": "CO* → CO(g)", "times": "5/2", "rev-vdW-DF2": [1.92, 1.92, -3.7, -0.2, 2.2], "r²SCAN+rVV10": [2.15, 2.15, -6.1, -2.2, 0.5], "optB88-vdW": [1.82, 1.82, -2.6, 0.7, 2.9], "RPBE": [1.41, 1.41, 1.8, 4.3, 6.0], "log10_prefactor": 16.7}, {"step": "CH3* → CH2* + H*", "times": "1/2", "rev-vdW-DF2": [0.09, 0.7, 5.6, 6.7, 7.5], "r²SCAN+rVV10": [-0.02, 0.63, 6.4, 7.3, 8.0], "optB88-vdW": [0.22, 0.83, 4.2, 5.6, 6.5], "RPBE": [0.28, 0.88, 3.7, 5.2, 6.2], "bonds_at_the_saddle": "C–H 1.54 Å", "log10_prefactor": 12.9}, {"step": "CH2* → CH* + H*", "times": "1/2", "rev-vdW-DF2": [-0.62, 0.18, 12.1, 12.3, 12.4], "r²SCAN+rVV10": [-0.77, 0.08, 13.0, 13.1, 13.1], "optB88-vdW": [-0.5, 0.28, 11.0, 11.3, 11.6], "RPBE": [-0.52, 0.27, 11.2, 11.5, 11.7], "bonds_at_the_saddle": "C–H 1.35 Å", "log10_prefactor": 13.9}, {"step": "2 CH* → C2H2*", "times": "1/4", "note": "Its lowest proposed path had no saddle. Any further barrier is the height of a pose on that path over the lowest one.", "rev-vdW-DF2": [0.65, 1.58, -3.9, -0.9, 1.2], "r²SCAN+rVV10": [0.79, 1.68, -5.0, -1.8, 0.4], "optB88-vdW": [0.61, 1.58, -3.9, -0.9, 1.2], "RPBE": [0.66, 1.61, -4.2, -1.2, 0.9], "log10_prefactor": 13.0}, {"step": "Pt(CH3)* + H* → Pt* + CH4*", "note": "Its top is the highest of several saddles.", "rev-vdW-DF2": [0.35, 0.47, 7.8, 8.8, 9.5], "r²SCAN+rVV10": [0.49, 0.62, 6.2, 7.5, 8.4], "optB88-vdW": [0.21, 0.42, 8.3, 9.2, 9.9], "RPBE": [0.16, 0.35, 9.1, 9.8, 10.4], "bonds_at_the_saddle": "Pt–C 2.13 Å, C–H 1.56 Å", "log10_prefactor": 12.9}, {"step": "Pt* → Pt(s)", "reaction_energy_eV": {"rev-vdW-DF2": -1.16, "r²SCAN+rVV10": -1.13, "optB88-vdW": -1.11, "RPBE": -1.03}}, {"step": "C2H2* + H* → CH2CH*", "times": "1/4", "rev-vdW-DF2": [0.02, 0.79, 4.2, 5.7, 6.8], "r²SCAN+rVV10": [0.15, 0.85, 3.6, 5.2, 6.4], "optB88-vdW": [-0.09, 0.79, 4.2, 5.7, 6.8], "RPBE": [-0.11, 0.78, 4.3, 5.8, 6.9], "bonds_at_the_saddle": "C–H 1.45 Å", "log10_prefactor": 12.7}, {"step": "CH2CH* → CH2C* + H*", "times": "1/4", "rev-vdW-DF2": [-0.24, 0.48, 9.0, 9.7, 10.3], "r²SCAN+rVV10": [-0.42, 0.36, 10.3, 10.8, 11.2], "optB88-vdW": [-0.13, 0.6, 7.8, 8.7, 9.4], "RPBE": [-0.14, 0.59, 7.9, 8.8, 9.5], "bonds_at_the_saddle": "C–H 1.41 Å", "log10_prefactor": 14.0}, {"step": "CH3* + H* → CH4*", "times": "1/2", "rev-vdW-DF2": [0.12, 0.78, 4.8, 6.3, 7.3], "r²SCAN+rVV10": [0.29, 0.86, 3.9, 5.6, 6.8], "optB88-vdW": [0.03, 0.81, 4.5, 6.1, 7.2], "RPBE": [-0.21, 0.77, 4.9, 6.4, 7.5], "bonds_at_the_saddle": "C–H 1.48 Å", "log10_prefactor": 13.2}, {"step": "CH4* → CH4(g)", "times": "3/2", "rev-vdW-DF2": [0.15, 0.15, 11.4, 11.5, 11.6], "r²SCAN+rVV10": [0.21, 0.21, 10.8, 11.0, 11.1], "optB88-vdW": [0.19, 0.19, 11.0, 11.1, 11.2], "RPBE": [-0.11, 0.0, 13.0, 13.1, 13.1], "log10_prefactor": 12.9}]}, {"dose": "O2", "sum": "1/4 O2(g) → 1/2 O*", "steps": [{"step": "O2(g) → O2*", "times": "1/4", "rev-vdW-DF2": [-0.86, 0.0, 5.2, 5.1, 5.1], "r²SCAN+rVV10": [-0.94, 0.0, 5.2, 5.1, 5.1], "optB88-vdW": [-0.85, 0.0, 5.2, 5.1, 5.1], "RPBE": [-0.02, 0.0, 1.0, 1.2, 1.3]}, {"step": "O2* → 2 O*", "times": "1/4", "rev-vdW-DF2": [-1.83, 0.33, 9.8, 10.4, 10.8], "r²SCAN+rVV10": [-2.08, 0.36, 9.6, 10.2, 10.7], "optB88-vdW": [-1.83, 0.32, 9.9, 10.5, 10.9], "RPBE": [-1.62, 0.35, 9.6, 10.3, 10.7], "bonds_at_the_saddle": "O–O 2.05 Å", "log10_prefactor": 13.4}]}, {"dose": "NH3", "sum": "1/4 CH2C* + 1/2 O* → 1/2 CO* + 1/2 H*", "steps": [{"step": "CH2C* + O* → CHC* + OH*", "times": "1/4", "rev-vdW-DF2": [0.9, 1.47, -0.9, 1.6, 3.3], "r²SCAN+rVV10": [0.91, 1.62, -2.6, 0.2, 2.2], "optB88-vdW": [0.96, 1.5, -1.2, 1.3, 3.1], "RPBE": [0.93, 1.48, -1.0, 1.5, 3.3], "bonds_at_the_saddle": "C–H 1.41 Å, H–O 1.21 Å", "log10_prefactor": 14.5}, {"step": "CHC* + O* → CHCO*", "times": "1/4", "rev-vdW-DF2": [-1.59, 1.23, -0.4, 1.9, 3.5], "r²SCAN+rVV10": [-1.31, 1.42, -2.4, 0.3, 2.1], "optB88-vdW": [-1.7, 1.2, -0.1, 2.2, 3.8], "RPBE": [-2.02, 1.18, 0.2, 2.4, 3.9], "bonds_at_the_saddle": "C–O 2.05 Å", "log10_prefactor": 12.8}, {"step": "CHCO* → CO* + CH*", "times": "1/4", "rev-vdW-DF2": [-1.0, 0.75, 6.0, 7.4, 8.3], "r²SCAN+rVV10": [-1.16, 0.69, 6.7, 7.9, 8.8], "optB88-vdW": [-0.95, 0.79, 5.6, 7.0, 8.0], "RPBE": [-0.95, 0.76, 5.9, 7.3, 8.2], "bonds_at_the_saddle": "C–C 1.87 Å", "log10_prefactor": 13.9}, {"step": "CH* → C* + H*", "times": "1/4", "rev-vdW-DF2": [0.46, 1.2, 1.6, 3.6, 5.1], "r²SCAN+rVV10": [0.29, 1.1, 2.6, 4.5, 5.8], "optB88-vdW": [0.55, 1.3, 0.5, 2.8, 4.4], "RPBE": [0.61, 1.36, -0.1, 2.2, 3.9], "bonds_at_the_saddle": "C–H 1.54 Å", "log10_prefactor": 14.2}, {"step": "OH* + C* → COH*", "times": "1/4", "rev-vdW-DF2": [-1.29, 0.71, 5.7, 7.0, 7.9], "r²SCAN+rVV10": [-1.1, 0.84, 4.3, 5.8, 6.9], "optB88-vdW": [-1.31, 0.71, 5.7, 7.0, 8.0], "RPBE": [-1.55, 0.61, 6.8, 7.9, 8.7], "bonds_at_the_saddle": "C–O 2.21 Å", "log10_prefactor": 13.3}, {"step": "COH* → CO* + H*", "times": "1/4", "rev-vdW-DF2": [-0.48, 0.95, 4.2, 5.7, 6.8], "r²SCAN+rVV10": [-0.52, 1.0, 3.7, 5.3, 6.4], "optB88-vdW": [-0.47, 0.98, 3.9, 5.5, 6.6], "RPBE": [-0.48, 1.01, 3.6, 5.2, 6.4], "bonds_at_the_saddle": "O–H 1.31 Å", "log10_prefactor": 14.1}]}]}, "competing_reactions": {"fastest_steps_of_each_reactant_and_ligand": {"Pt(CH3)2(CO)2*": [{"step": "Pt(CH3)2(CO)2* → Pt(CH3)2(CO)* + CO*", "values": "as above"}, {"step": "Pt(CH3)2(CO)2* → Pt(CH3)(CO)2* + CH3*", "rev-vdW-DF2": [-0.27, 0.73, 5.4, 6.6, 7.5], "r²SCAN+rVV10": [-0.44, 0.62, 6.5, 7.6, 8.3], "optB88-vdW": [-0.19, 0.81, 4.5, 5.9, 6.9], "RPBE": [-0.17, 0.99, 2.6, 4.4, 5.6], "bonds_at_the_saddle": "Pt–C 2.30 Å", "log10_prefactor": 13.1}, {"step": "Pt(CH3)2(CO)2* + H* → Pt(CH3)(CO)2* + CH4*", "rev-vdW-DF2": [-0.14, 0.83, 4.7, 6.3, 7.4], "r²SCAN+rVV10": [-0.14, 0.89, 4.0, 5.7, 6.9], "optB88-vdW": [-0.16, 0.85, 4.4, 6.0, 7.2], "RPBE": [-0.38, 0.86, 4.4, 6.0, 7.1], "bonds_at_the_saddle": "Pt–C 2.30 Å, C–H 1.54 Å", "log10_prefactor": 13.6}, {"step": "Pt(CH3)2(CO)2* → Pt(CH3)2(CO)2(g)", "rev-vdW-DF2": [2.74, 2.74, -10.2, -5.3, -1.9], "r²SCAN+rVV10": [3.23, 3.23, -15.4, -9.6, -5.5], "optB88-vdW": [2.74, 2.74, -10.3, -5.3, -1.9], "RPBE": [1.11, 1.11, 7.2, 9.0, 10.3], "log10_prefactor": 18.8}], "O2*": [{"step": "O2* → 2 O*", "values": "as above"}, {"step": "O2* → O2(g)", "rev-vdW-DF2": [0.86, 0.86, 8.1, 9.6, 10.6], "r²SCAN+rVV10": [0.94, 0.94, 7.3, 8.9, 10.1], "optB88-vdW": [0.85, 0.85, 8.3, 9.8, 10.8], "RPBE": [0.02, 0.02, 13.0, 13.1, 13.1], "log10_prefactor": 17.2}], "NH3*": [{"step": "NH3* → NH3(g)", "rev-vdW-DF2": [1.19, 1.19, 3.8, 5.8, 7.1], "r²SCAN+rVV10": [1.36, 1.36, 2.0, 4.2, 5.8], "optB88-vdW": [1.17, 1.17, 4.1, 6.0, 7.3], "RPBE": [0.62, 0.62, 9.9, 10.8, 11.4], "log10_prefactor": 16.2}, {"step": "NH3* + NH* → 2 NH2*", "rev-vdW-DF2": [0.66, 1.1, 1.7, 3.4, 4.7], "r²SCAN+rVV10": [0.67, 1.21, 0.5, 2.5, 3.9], "optB88-vdW": [0.66, 1.09, 1.8, 3.5, 4.8], "RPBE": [0.72, 1.06, 2.1, 3.8, 5.0], "bonds_at_the_saddle": "N–H 1.24 Å, H–N 1.34 Å", "log10_prefactor": 13.1}, {"step": "NH3* + N* → NH2* + NH*", "rev-vdW-DF2": [0.21, 1.18, 0.8, 2.7, 4.0], "r²SCAN+rVV10": [0.16, 1.27, -0.2, 1.9, 3.4], "optB88-vdW": [0.23, 1.16, 0.9, 2.8, 4.1], "RPBE": [0.38, 1.21, 0.4, 2.4, 3.8], "bonds_at_the_saddle": "N–H 1.17 Å, N–H 1.57 Å", "log10_prefactor": 13.0}, {"step": "NH3* → NH2* + H*", "rev-vdW-DF2": [0.56, 1.38, -0.3, 2.0, 3.5], "r²SCAN+rVV10": [0.44, 1.41, -0.7, 1.6, 3.3], "optB88-vdW": [0.65, 1.38, -0.3, 1.9, 3.5], "RPBE": [0.75, 1.41, -0.6, 1.7, 3.3], "bonds_at_the_saddle": "N–H 1.88 Å", "log10_prefactor": 14.1}], "CH3*": [{"step": "CH3* → CH2* + H*", "values": "as above"}, {"step": "CH3* + O* → CH2* + OH*", "rev-vdW-DF2": [0.12, 1.46, -2.0, 0.5, 2.2], "r²SCAN+rVV10": [0.13, 1.6, -3.4, -0.7, 1.2], "optB88-vdW": [0.19, 1.54, -2.8, -0.2, 1.6], "RPBE": [0.17, 1.55, -2.8, -0.2, 1.6], "bonds_at_the_saddle": "C–H 1.36 Å, H–O 1.22 Å", "log10_prefactor": 13.3}, {"step": "CH3* → CH3(g)", "rev-vdW-DF2": [2.28, 2.28, -7.2, -3.2, -0.5], "r²SCAN+rVV10": [2.24, 2.24, -6.8, -2.9, -0.2], "optB88-vdW": [2.25, 2.25, -6.9, -3.0, -0.3], "RPBE": [1.75, 1.75, -1.6, 1.4, 3.5], "log10_prefactor": 16.8}], "CO*": [{"step": "CO* → CO(g)", "values": "as above"}, {"step": "CO* → C* + O*", "rev-vdW-DF2": [1.74, 3.55, -25.0, -18.5, -13.9], "r²SCAN+rVV10": [1.47, 3.54, -24.9, -18.4, -13.8], "optB88-vdW": [1.81, 3.63, -25.8, -19.2, -14.5], "RPBE": [2.13, 3.86, -28.3, -21.2, -16.2], "bonds_at_the_saddle": "C–O 1.90 Å", "log10_prefactor": 12.7}]}, "the_precursor_alone": {"about": "One dose and purge of the precursor on the clean face at 400 °C, in rev-vdW-DF2's simulation.", "gases_given_off_less_taken_up_per_nm2": {"CO(g)": 50000, "H2(g)": 35000, "C2H2(g)": 20000, "CH4(g)": 10000, "CH3(g)": 37, "C2H4(g)": 13}, "left_on_each_nm2": {"C*": 3.7, "C2*": 0.81, "CHC*": 0.075}, "one_of_its_routes": "Pt(CH3)2(CO)2(g) → Pt(s) + 1/2 C2H2(g) + 2 CO(g) + 1/2 H2(g) + CH4(g)", "steps": [{"step": "Pt(CH3)2(CO)2(g) → Pt(CH3)2(CO)2*", "values": "as above"}, {"step": "Pt(CH3)2(CO)2* → Pt(CH3)2(CO)* + CO*", "values": "as above"}, {"step": "Pt(CH3)2(CO)* → Pt(CH3)2* + CO*", "values": "as above"}, {"step": "Pt(CH3)2* → Pt(CH3)* + CH3*", "values": "as above"}, {"step": "CO* → CO(g)", "times": "2", "values": "as above"}, {"step": "CH3* → CH2* + H*", "values": "as above"}, {"step": "CH2* → CH* + H*", "values": "as above"}, {"step": "Pt(CH3)* + H* → Pt* + CH4*", "values": "as above"}, {"step": "CH4* → CH4(g)", "values": "as above"}, {"step": "2 CH* → C2H2*", "times": "1/2", "values": "as above"}, {"step": "C2H2* → C2H2(g)", "times": "1/2", "rev-vdW-DF2": [2.7, 2.7, -10.9, -6.0, -2.6], "r²SCAN+rVV10": [3.07, 3.07, -14.9, -9.3, -5.4], "optB88-vdW": [2.54, 2.54, -9.2, -4.6, -1.4], "RPBE": [1.91, 1.91, -2.5, 0.9, 3.3], "log10_prefactor": 17.7}, {"step": "2 H* → H2*, with no saddle by assumption", "times": "1/2", "note": "Many starts of H2* fell apart as they relaxed on the learned potential PET-MAD, so the simulation lets it split and rejoin with no saddle, beside any path that has one. DFT didn't test that.", "reaction_energy_eV": {"rev-vdW-DF2": 0.86, "r²SCAN+rVV10": 1.13, "optB88-vdW": 0.69, "RPBE": 0.65}}, {"step": "H2* → H2(g)", "times": "1/2", "rev-vdW-DF2": [0.06, 0.06, 11.6, 11.6, 11.5], "r²SCAN+rVV10": [0.08, 0.08, 11.4, 11.4, 11.3], "optB88-vdW": [0.07, 0.07, 11.5, 11.5, 11.4], "RPBE": [-0.04, 0.0, 12.7, 12.4, 12.3], "log10_prefactor": 12.1}, {"step": "Pt* → Pt(s)", "values": "as above"}]}, "by_thermodynamics": {"about": "Each reactant's most favourable overall reaction by itself or with the film, whatever its rate, among the calculated solids and this network's gases, by rev-vdW-DF2's free energy at 300 °C.", "Pt(CH3)2(CO)2": {"reaction": "Pt(CH3)2(CO)2(g) → Pt(s) + 3/2 C(s) + CO2(g) + 3/2 CH4(g)", "electronic energy, and free energy at 200, 300 and 400 °C with each gas at 1 bar, in eV": {"rev-vdW-DF2": [-2.82, -3.36, -3.47, -3.57], "r²SCAN+rVV10": [-2.94, -3.48, -3.59, -3.69], "optB88-vdW": [-2.75, -3.29, -3.4, -3.5], "RPBE": [-2.19, -2.73, -2.84, -2.94]}, "agreement": "The functionals agree on the sign at 300 °C, where they differ by up to 0.75 eV, or 23% of its mean size."}, "O2": {"reaction": "3/2 Pt(s) + O2(g) → 1/2 Pt3O4(s)", "electronic energy, and free energy at 200, 300 and 400 °C with each gas at 1 bar, in eV": {"rev-vdW-DF2": [-1.89, -0.94, -0.76, -0.57], "r²SCAN+rVV10": [-2.03, -1.09, -0.9, -0.72], "optB88-vdW": [-2.13, -1.19, -1.0, -0.82], "RPBE": [-1.02, -0.08, 0.11, 0.29]}, "agreement": "The functionals disagree on the sign at 300 °C, where they differ by up to 1.11 eV, or 160% of its mean size."}, "NH3": {"reaction": "NH3(g) → 3/2 H2(g) + 1/2 N2(g)", "electronic energy, and free energy at 200, 300 and 400 °C with each gas at 1 bar, in eV": {"rev-vdW-DF2": [0.84, -0.01, -0.12, -0.24], "r²SCAN+rVV10": [0.99, 0.14, 0.03, -0.09], "optB88-vdW": [0.77, -0.08, -0.19, -0.31], "RPBE": [0.8, -0.05, -0.16, -0.28]}, "agreement": "The functionals disagree on the sign at 300 °C, where they differ by up to 0.22 eV, or 176% of its mean size."}}, "decomposition_in_the_gas": {"method": "Single points in Gaussian bases in our DFT code, on PBE0-D3(BJ) structures, for the single steps that a search with the learned potential OrbMol-v2 found likeliest. Saddles have transition-state theory's rates, and bonds that break without one a ceiling, from rejoining at every collision. The rates are for 10 Pa of the vapour in 100 Pa of N2, and are forward ones alone, so less is lost where the products rejoin. Surfaces, chains and routes of several steps aren't counted, and can be far faster. Against 5 measured rates of silanes' and aluminium alkyls' eliminations at high pressure, the rates were off by a mean factor of 18.1 in ωB97M-V, 19.8 in PBE0-D3(BJ) and 86.0 in r²SCAN-D4. As free-energy barriers, in ωB97M-V, 8 differences between them of over 0.2 eV (0.68 on average) were 29% off, and 100% had the right sign. So ωB97M-V missed our pass mark (tenfold, with differences under 50% off and 85% right in sign). No transition metal's rate was checked, nor the slowing at low pressure. These rates aren't in the simulation.", "Pt(CH3)2(CO)2": {"fastest_at_400_°C": "Pt(CH3)2(CO)2 → Pt(CH3)2(CO) + CO", "log10 of a ceiling on the calculated channels' forward rate per second at 200, 300 and 400 °C": {"ωB97M-V": [2.3, 4.1, 5.1], "PBE0-D3(BJ)": [1.0, 3.3, 4.6], "r²SCAN-D4": [0.5, 3.0, 4.4], "ωB97M(2)": [1.6, 3.6, 4.8], "CCSD(T)": [2.5, 4.2, 5.2]}}, "O2": {"fastest_at_400_°C": "O2 → 2 O", "log10 of a ceiling on the calculated channels' forward rate per second at 200, 300 and 400 °C": {"ωB97M-V": [-48.3, -38.7, -32.0], "PBE0-D3(BJ)": [-49.1, -39.4, -32.5], "r²SCAN-D4": [-51.4, -41.2, -34.1], "ωB97M(2)": [-47.9, -38.4, -31.7], "CCSD(T)": [-45.8, -36.6, -30.2]}}, "NH3": {"fastest_at_400_°C": "NH3 → NH2 + H", "log10 of a ceiling on the calculated channels' forward rate per second at 200, 300 and 400 °C": {"ωB97M-V": [-38.2, -29.6, -23.6], "PBE0-D3(BJ)": [-36.8, -28.6, -22.7], "r²SCAN-D4": [-36.3, -28.1, -22.3], "ωB97M(2)": [-38.4, -29.8, -23.8], "CCSD(T)": [-37.9, -29.4, -23.5]}}}}, "simulated_growth": {"about": "Simulated every 25 °C. Growth is the metal's atoms a nm² in the last cycle, and counts from 0.15. It's unlimited, as in chemical vapour deposition, if it's over 30 or if a dose of the precursor by itself still deposits over a quarter as much after 200 to 1,900 s of it, on the shared steps, which lack any traps or routes that this cycle's add. That deposit may then still be changing, by tenfold or more. What one reactant deposits otherwise is named at about that share, and etching is a net loss of the metal. Such rates assume an endless supply of gas. Self-limited growth needn't be saturated, since the cycle may clear the residues that stop a reactant by itself. A window is where growth is self-limited, the metal's share of the deposit is within 9 at.% of the film's, the precursor doesn't go on depositing with its residues, and no foreign solid is named. One is named only if it's favoured at the end of every dose (in unlimited growth, of the precursor's), among the elements and the incomplete set of compounds, nearly all binary, that were calculated. The face also has to hold over one atom a nm² of each of its foreign elements, even if only in whole ligands, so a solid may be favoured within a window too. Of several, the one that gains most for each of its atoms is named, though another may be more stable. Where the cycles swing, and no solid passes that test in all of them, one that passes it in over half of them is named. Wherever growth passed those tests as self-limited, up to five cycles were also run with the precursor's dose 100 times as long, and likewise with that of any co-reactant with Al or Zn. The precursor's part of a deposit is its metal, and that co-reactant's is all the rest. Unless that part was then under 4.5 atoms a nm², or under 7.5 times the usual growth, whole runs followed with the dose 10 and 100 times as long, and one that swings gives its mean. A rise from one length to the next is steep if each usual dose's length adds over 0.15 atoms a nm², and over a quarter of the usual growth. Growth doesn't count as self-limited where that part passes 45 atoms a nm² (80 for the precursor on a metal, with a co-reactant of Si or B, or with one of Al or Zn where the precursor alone deposits under 0.15) with or after a steep rise, even if it then levels off. Where the hundredfold dose gave under 45, but over 13.5 and over 22.5 times the usual growth, a dose 1,000 times as long was run too, which counts only if its own rise is steep. All those runs start from the clean face, which a longer dose can poison sooner, so a rise can be missed. The amounts are given up to 400 °C, and not for the further runs. All four functionals put every checked deposition from a halide, a carbonyl or RuO4 too far uphill, by about half of its enthalpy's mean size, so a lack of growth, or etching, may be false even where they agree.", "doubt": "The precursor's carbon has no sink in the model's main runs, so any that stays shuts the face, and limits the growth by assumption. A lack of deposition by the precursor alone, or a window's upper end, is therefore no sign that it's stable. Only bare C atoms and chains become graphite, so any other fragments can jam the face, and delay that by over 100 K. PtO2 leaves as fast as its vapour pressure in the model allows at 450 to 500 °C in optB88-vdW. That rate is an upper bound, and the pressure can be several powers of ten off, so any etching, onset or end of growth there is unsure. Growth counts as self-limited at 175 to 200 °C in RPBE, though it's unlimited at a lower temperature. Only thresholds tell the two apart, so it may still rise in step with the dose.", "rev-vdW-DF2": {"outcomes": {"50 to 75 °C": "no growth of Pt, with solid C favoured", "100 to 150 °C": "self-limited growth, with solid C favoured", "175 to 650 °C": "unlimited growth, with solid C favoured"}, "°C": [100, 150, 200, 250, 300, 350, 400], "Pt in a cycle": [3.7, 15, 50, 400, 2500], "Pt from the precursor alone, with no sink for its carbon": [0.071, 1.4, 34, 380, 2500], "Pt from the precursor alone, if its residues can form solids, and its carbon graphite, with no barrier": [0.071, 1.4, 38, 430, 3200, 17000, 66000], "atoms a nm² in a cycle with longer doses of Pt(CH3)2(CO)2": {"150 °C": {"times as long": [1, 100], "Pt": [15, 32, 200]}}, "earlier_cycles_that_did_grow_where_the_last_doesn't,_if_ten_or_more": {"50 °C": 11}, "C left in broken ligands by its first dose": [11, 11, 11, 9.7], "at_75_°C_where_the_cycles_give_no_growth": {"left_on_each_nm2": {"O*": 6.5, "CHCO*": 0.39, "PtO2*": 0.076}, "most_limiting_step": "CH* + O* → HCO*, in the dose and purge of NH3. Its barrier on the bare face is 1.68 eV. Made ten times faster both ways, it raises the growth a few cycles later from 0.00098 to 0.0074, the most of 4 tried that pile up no residue. Over the last 20 of 200 more cycles the mean growth is 0.0087 with that haste, and 0.001 without."}}, "r²SCAN+rVV10": {"outcomes": {"50 to 100 °C": "no growth of Pt, with solid C favoured", "125 to 150 °C": "self-limited growth, with solid C favoured", "175 °C": "unlimited growth, with solid C favoured", "200 °C": "growth, with solid C favoured; the deposit rises steeply with a longer dose of Pt(CH3)2(CO)2, to several layers", "225 to 650 °C": "unlimited growth, with solid C favoured"}, "°C": [100, 150, 200, 250, 300, 350, 400], "Pt in a cycle": [0, 25, 140, 870, 2000], "Pt from the precursor alone, with no sink for its carbon": [0.077, 1.4, 6.0, 92, 670, 1900], "Pt from the precursor alone, if its residues can form solids, and its carbon graphite, with no barrier": [0.078, 1.5, 17, 190, 1600, 10000, 52000], "atoms a nm² in a cycle with longer doses of Pt(CH3)2(CO)2": {"125 °C": {"times as long": [1, 100], "Pt": [2.8, 6.6, 23]}, "150 °C": {"times as long": [1, 100], "Pt": [17, 110]}, "200 °C": {"times as long": [1, 100], "Pt": [25, 160, 1400]}}, "still_changing_in_the_last_cycle": "125 °C", "earlier_cycles_that_did_grow_where_the_last_doesn't,_if_ten_or_more": {"75 °C": 16, "100 °C": 25}, "where_the_layer_swings_from_cycle_to_cycle_so_that_the_last_ones'_mean_is_given": "275 °C", "C left in broken ligands by its first dose": [12, 11, 11, 12, 9.3], "at_100_°C_where_the_cycles_give_no_growth": {"most_limiting_step": "CHCO* → CO* + CH*, in the dose and purge of NH3. Its barrier on the bare face is 0.69 eV. Made ten times faster both ways, it raises the growth a few cycles later from 0.0027 to 0.013, the most of 17 tried that pile up no residue. Over the last 20 of 200 more cycles the mean growth is 0.0054 with that haste, and 0.0025 without."}}, "optB88-vdW": {"outcomes": {"50 to 100 °C": "no growth of Pt, with solid C favoured", "125 °C": "self-limited growth, with solid C favoured", "150 to 650 °C": "unlimited growth, with solid C favoured"}, "°C": [100, 150, 200, 250, 300, 350, 400], "Pt in a cycle": [0, 64, 170, 1000, 5900, 22000], "Pt from the precursor alone, with no sink for its carbon": [0.12, 3.1, 85, 940, 5900, 22000], "Pt from the precursor alone, if its residues can form solids, and its carbon graphite, with no barrier": [0.12, 3.2, 92, 1000, 6800, 32000, 90000], "earlier_cycles_that_did_grow_where_the_last_doesn't,_if_ten_or_more": {"50 °C": 19}, "C left in broken ligands by its first dose": [11, 11, 11, 11, 9.9, 6.0], "at_100_°C_where_the_cycles_give_no_growth": {"left_on_each_nm2": {"CHCHO*": 5.8, "O*": 5.2, "PtO2*": 0.8, "CHCO*": 0.14}, "most_limiting_step": "CH* + O* → HCO*, in the dose and purge of NH3. Its barrier on the bare face is 1.69 eV. Made ten times faster both ways, it raises the growth a few cycles later from 0.0022 to 0.016, the most of 20 tried that pile up no residue. Over the last 20 of 200 more cycles the mean growth is 0.0095 with that haste, and 0.0022 without."}}, "RPBE": {"outcomes": {"50 to 75 °C": "no growth of Pt, with solid C favoured", "100 to 150 °C": "unlimited growth, with solid C favoured", "175 to 200 °C": "self-limited growth, with solid C favoured", "225 to 650 °C": "unlimited growth, with solid C favoured"}, "°C": [100, 150, 200, 250, 300, 350, 400], "Pt in a cycle": [0.22, 1.0, 14, 79, 100, 380, 1100], "Pt from the precursor alone, with no sink for its carbon": [0.14, 0.5, 1.5, 34, 100, 380, 1100], "Pt from the precursor alone, if its residues can form solids, and its carbon graphite, with no barrier": [0.14, 1.8, 22, 180, 840, 4500, 22000], "atoms a nm² in a cycle with longer doses of Pt(CH3)2(CO)2": {"175 °C": {"times as long": [1, 100], "Pt": [2.6, 9.1, 26]}}, "still_changing_in_the_last_cycle": "125 to 150 °C", "C left in broken ligands by its first dose": [4.4, 3.9, 6.0, 3.0, 3.1, 3.2], "at_75_°C_where_the_cycles_give_no_growth": {"left_on_each_nm2": {"O*": 1.7}, "most_limiting_step": "2 CH* → C2H2*, in the dose and purge of Pt(CH3)2(CO)2. Its barrier on the bare face is 1.61 eV. Made ten times faster both ways, it raises the growth a few cycles later from 0.064 to 0.18, the most of 13 tried that pile up no residue. Over the last 20 of 200 more cycles the mean growth is 0.19 with that haste, and 0.064 without."}}, "rev-vdW-DF2, if every adsorbate crowds every other": {"50 °C": "no growth of Pt, with solid C favoured", "75 °C": "unlimited growth, with solid C favoured", "100 to 150 °C": "self-limited growth, with solid C favoured", "175 °C": "growth, with solid C favoured; the deposit rises steeply with a longer dose of Pt(CH3)2(CO)2, to several layers", "200 to 650 °C": "unlimited growth, with solid C favoured"}}, "one_simulated_cycle": {"about": "Only the largest amounts are given.", "doses": [{"dose": "Pt(CH3)2(CO)2", "gases_given_off_less_taken_up": {"CO(g)": 19, "CH4(g)": 11, "H2(g)": 3.8, "C2H2(g)": 1.7, "CO2(g)": 0.73}, "left_after_its_purge": {"CH2C*": 4.9, "CCO*": 0.58, "CH*": 0.16, "CH3C*": 0.14, "C2H2*": 0.059, "N*": 0.054}}, {"dose": "O2", "gases_given_off_less_taken_up": {"CO2(g)": 3.5, "H2O(g)": 1.9, "CH2CO(g)": 0.52}, "left_after_its_purge": {"O*": 4.5, "CH*": 2.6, "CH2C*": 1.4, "CCO*": 0.58, "C*": 0.18, "N*": 0.062}}, {"dose": "NH3", "gases_given_off_less_taken_up": {"CO2(g)": 1.5, "H2O(g)": 0.78, "CH2CO(g)": 0.0073}, "left_after_its_purge": {"CH*": 2.8, "O*": 0.74, "CH2C*": 0.62, "CCO*": 0.55, "C*": 0.3, "N*": 0.065}}]}, "simulated_window_up_to_400_°C": {"rev-vdW-DF2": "none", "r²SCAN+rVV10": "none", "optB88-vdW": "none", "RPBE": "none", "agreement": "No functional has one.", "rev-vdW-DF2, if every adsorbate crowds every other": "none", "rev-vdW-DF2, if the steps whose tops weren't found have no barrier": "none", "self-limited growth, without the window's other conditions": {"rev-vdW-DF2": "100 to 150 °C", "r²SCAN+rVV10": "125 to 150 °C", "optB88-vdW": "125 °C", "RPBE": "175 to 200 °C"}}}